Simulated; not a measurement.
{"step": "As–H + H₂O → As–OH + H₂", "site": "a dangling bond on As, backed by two Ga and one Al", "place": "1.0 Å into the GaAs from interface 2, the lower As-terminated (001) face of GaAs under Al₂O₃", "stack": "Al₂O₃ on As-terminated GaAs(001)", "series": ["a molecule that takes the H off one passivated site (at H107, a dangling bond on As, backed by two Ga and one Al) in a stack of Al₂O₃ on As-terminated GaAs(001), by the molecule", "the step X–H + H₂O → X–OH + H₂ (X is the site's own atom), at the dangling bonds in a stack of Al₂O₃ on As-terminated GaAs(001)"], "model": "The clean cell has 242 atoms and is 11.3 × 11.3 Å in the plane. It repeats 19 Å of GaAs and 12 Å of amorphous Al₂O₃, with no vacuum. The cell is a periodic stack of 19 Å of GaAs(001), at its own r²SCAN lattice in the plane, and 12 Å of amorphous Al₂O₃, of about 3.1 g/cm³. The channel's two faces have 12 As–Al and 4 As–H bonds, and 4 As–As between their own atoms. The film has just enough oxygen to close every shell. The learned potentials NEP89 and PET-MAD melted the film and cooled it over about 110 ps, with restraints that kept the faces' chosen bonds, the layers and a small dipole, and kept it from crystallising. It was chosen from several such quenches for a clean gap and a weak field in the channel, in r²SCAN. r²SCAN made and undid 24 defects in it, to let it settle, and relaxed its atoms and its period. A real interface has many local structures, and this is only one model. Its faces' As was allowed to bond to the film's metal but not to O, which sets a large dipole. Eight As atoms there are threefold. In HSE06 the film's bands, and probably its defects' levels with them, lie 1.0 eV lower against the channel than on a cation-terminated (001) face, and the barrier for electrons is 0.4 eV in place of 1.4. Measured barriers are nearer the latter.", "method": "Plane-wave PAW DFT in our DFT code, with waves that fade out about a cutoff of 510 eV and end at 561, the one k-point (¼, ¼, ¼) and 0.01 eV of Gaussian smearing. A model of springs sketched routes for this step, with its possible partners and the sides from which they meet. A learned potential followed those, and proposed 2 routes. The meta-GGA r²SCAN took a single point at each one's top, and relaxed the ends of each, with all atoms free in a fixed lattice. It ran a climbing-image nudged elastic band of five inner images on 2 of them, and the one with about the lowest top is given, with a preference for the named bonds and for low ends. The screened hybrid HSE06 then relaxed that route's ends and band again. The values in the double range-separated hybrid HISS are single points on HSE06's structures. The values in r²SCAN+rVV10 and the GGA RPBE are single points on r²SCAN's structures. The periodic images of each stage's fitted dipole are removed by this study's own model of layered dielectrics. Every functional's start, top and end were solved with a search for lower electronic states. This is one step at one site of one model, and another mechanism can be lower. The energies have no vibrations, tunnelling or temperature.", "known_errors": "Against 10 measured activation energies of H₂'s reaction with dangling bonds and of the H's loss, with zero-point terms, HSE06 was 0.35 eV off on average (16% of their size). That missed our marks, but beat predicting no change between like cases. The others' mean misses were: HISS 0.36 eV (17%), r²SCAN 0.39 eV (18%). At the Si and Ge of a channel, its barriers counted from H₂ in the gas were on average 0.33 eV too low (21%), and its energies to free an H atom 0.48 eV too high (18%). Some of the measured barriers count from H₂ dissolved in the oxide, which could move that first error by 0.1 eV (6%) either way. Those are all in Si, SiGe, SiC or SiO₂, and no other material's, passivant's or step's energy was checked. In 162 cases drawn at random, a wider search from another seed found a top over 0.1 eV lower in r²SCAN for 11, by up to 1.05 eV (65% of its barrier). In 124 cases, VASP's r²SCAN barrier on the same structures differed by 0.01 eV on average (0.9%).", "notes": ["In HSE06 the path passes a well of at least 0.87 eV, so it is more than one step, and only one of its tops was climbed.", "In r²SCAN the path passes a well of at least 0.75 eV, so it is more than one step, and only one of its tops was climbed."], "conventions": "The reaction energy is the end's less the start's. Each is this route's own local minimum, with the reactants or the products side by side, and their lowest form can lie well under it. Atoms keep their numbers in the clean stack, but for added ones and the site's own H, which follow those, and z runs across the layers. Each near atom is given in one periodic image, so a bond may cross the cell's edge. An IAO charge is an atom's charge in our DFT code's intrinsic atomic orbitals.", "bonds_in_HSE06": {"broken": ["As3–H243", "Al214–O244", "O244–H246"], "formed": ["As3–O244", "Al184–O244", "H243–H246"]}, "barrier_eV": {"HSE06": 2.65, "HISS": 2.87, "r²SCAN": 2.67, "r²SCAN+rVV10": 2.65, "RPBE": 2.27}, "reverse_barrier_eV": {"HSE06": 2.82, "HISS": 3.05, "r²SCAN": 2.9, "r²SCAN+rVV10": 2.88, "RPBE": 2.58}, "reaction_energy_eV": {"HSE06": -0.18, "HISS": -0.18, "r²SCAN": -0.22, "r²SCAN+rVV10": -0.23, "RPBE": -0.31}, "eV over the neutral passivated site alone and H₂O in the gas": {"start": {"HSE06": 0.17, "HISS": -0.02, "r²SCAN": -0.09, "r²SCAN+rVV10": -0.31, "RPBE": 0.99}, "top": {"HSE06": 2.82, "HISS": 2.86, "r²SCAN": 2.58, "r²SCAN+rVV10": 2.35, "RPBE": 3.26}, "end": {"HSE06": 0.0, "HISS": -0.19, "r²SCAN": -0.31, "r²SCAN+rVV10": -0.53, "RPBE": 0.68}}, "agreement_of_the_functionals": {"spread_of_the_barrier": "0.60 eV, or 23% of HSE06's barrier", "all_give_the_reaction_energy_one_sign": true}, "paths": {"HSE06": {"distance_along_it_angstrom": [0.0, 2.48, 6.51, 9.33, 11.0, 14.15, 18.43], "uncorrected_energy_eV": [0.0, 0.35, 0.99, 0.15, 0.13, 2.65, -0.18], "lengths_angstrom": {"As3–H243": [1.54, 1.54, 1.51, 1.51, 1.51, 2.13, 3.77], "As3–O244": [4.55, 4.3, 2.96, 3.08, 3.08, 2.07, 1.89], "Al184–O244": [3.96, 3.84, 2.78, 1.94, 1.95, 3.26, 1.89], "Al214–O244": [1.91, 2.12, 3.91, 4.16, 4.27, 4.37, 4.31], "H243–H246": [3.65, 2.6, 2.98, 3.18, 3.17, 1.62, 0.76], "O244–H246": [1.03, 0.98, 0.97, 1.0, 0.99, 0.98, 2.99]}}, "r²SCAN": {"distance_along_it_angstrom": [0.0, 2.77, 7.4, 9.69, 11.79, 14.78, 18.97], "uncorrected_energy_eV": [0.0, 0.95, 0.2, 0.2, 0.34, 2.67, -0.22], "lengths_angstrom": {"As3–H243": [1.54, 1.54, 1.51, 1.51, 1.51, 2.11, 3.75], "As3–O244": [4.56, 4.08, 3.08, 3.11, 3.06, 2.17, 1.9], "Al184–O244": [3.96, 3.82, 1.93, 2.02, 1.97, 3.29, 1.89], "Al214–O244": [1.91, 2.52, 4.03, 4.25, 4.24, 4.44, 4.31], "H243–H246": [3.67, 2.8, 3.25, 1.88, 3.07, 1.44, 0.76], "O244–H246": [1.05, 0.99, 1.01, 0.97, 0.98, 0.99, 2.97]}}}, "hydrogen's_vibrations_in_r²SCAN": {"moving_atoms_with_all_others_held": ["H243", "H246"], "harmonic_modes_per_cm": {"start": [552, 588, 855, 1218, 2017, 2113], "top": ["260i", 672, 966, 1228, 1619, 3084], "end": [287, 411, 507, 673, 789, 4098]}, "zero_point_energy_to_add_eV": {"barrier": {"H": 0.014, "D": 0.01}, "reverse_barrier": {"H": 0.05, "D": 0.035}, "reaction_energy": {"H": -0.036, "D": -0.025}}}, "rates": {"about": "Estimates as (kT/h) exp(−barrier/kT), with any zero-point term above, and with no entropy or tunnelling. They are for atoms that already lie as at that end, so the supply of a reactant isn't in them. A barrier under 0.15 eV has none, nor has a path with no top between its ends, or an end that is held or that lies over a dip. The isotope ratio is from the harmonic partition functions of the modes above. An error of 0.1 eV is a factor of 18 at 125 °C, and of 6 at 400 °C.", "forward at 125 °C": {"log10_per_second": {"HSE06": -20.8, "HISS": -23.6, "r²SCAN": -21.1, "r²SCAN+rVV10": -20.8, "RPBE": -16.0}, "spread_in_decades": 7.6, "rate_over_that_with_D_for_every_moving_H": 1.0}, "forward at 400 °C": {"log10_per_second": {"HSE06": -6.8, "HISS": -8.4, "r²SCAN": -6.9, "r²SCAN+rVV10": -6.8, "RPBE": -4.0}, "spread_in_decades": 4.4, "rate_over_that_with_D_for_every_moving_H": 1.2}, "reverse at 125 °C": {"log10_per_second": {"HSE06": -23.4, "HISS": -26.3, "r²SCAN": -24.4, "r²SCAN+rVV10": -24.2, "RPBE": -20.4}, "spread_in_decades": 5.9, "rate_over_that_with_D_for_every_moving_H": 1.1}, "reverse at 400 °C": {"log10_per_second": {"HSE06": -8.3, "HISS": -10.1, "r²SCAN": -8.9, "r²SCAN+rVV10": -8.8, "RPBE": -6.5}, "spread_in_decades": 3.6, "rate_over_that_with_D_for_every_moving_H": 1.4}}, "electrons_in_HSE06": {"gap of GaAs, eV": 1.25, "start": {"iao_charges": {"H243": -0.02, "O244": -0.68, "H245": 0.39, "H246": 0.32, "As3": -0.14}}, "top": {"iao_charges": {"H243": -0.26, "O244": -0.61, "H245": 0.38, "H246": 0.38, "As3": 0.19}}, "end": {"iao_charges": {"H243": 0.05, "O244": -0.7, "H245": 0.36, "H246": 0.03, "As3": 0.22}}}, "ends_in_HSE06": {"start": [{"atom": "H243", "bonds_angstrom": {"As3": 1.539}}, {"atom": "O244", "bonds_angstrom": {"H245": 0.975, "H246": 1.029, "Al214": 1.911}, "bond_angles_degrees": [105.7, 109.0, 119.9]}, {"atom": "H245", "bonds_angstrom": {"O244": 0.975}}, {"atom": "H246", "bonds_angstrom": {"O244": 1.029}}, {"atom": "As3", "bonds_angstrom": {"H243": 1.539, "Ga11": 2.422, "Ga12": 2.454}, "bond_angles_degrees": [95.6, 96.2, 101.1]}], "end": [{"atom": "H243", "bonds_angstrom": {"H246": 0.76}}, {"atom": "O244", "bonds_angstrom": {"H245": 0.99, "As3": 1.888, "Al184": 1.89}, "bond_angles_degrees": [114.7, 116.4, 122.4]}, {"atom": "H245", "bonds_angstrom": {"O244": 0.99}}, {"atom": "H246", "bonds_angstrom": {"H243": 0.76}}, {"atom": "As3", "bonds_angstrom": {"O244": 1.888, "Ga11": 2.443, "Ga12": 2.463}, "bond_angles_degrees": [99.5, 100.0, 104.4]}]}, "near_atoms_in_HSE06_angstrom": {"start": {"H246": [2.49, -2.41, -0.04], "O244": [1.65, -2.68, -0.56], "H245": [0.95, -2.06, -0.27], "H243": [0.66, 0.75, -0.06], "As3": [1.66, 1.72, 0.6], "O196": [0.94, -1.07, -2.29], "As6": [-1.65, -1.77, 0.24], "Al184": [1.04, 0.69, -2.54], "Al180": [-0.86, -1.48, -2.31], "O215": [-0.81, 0.59, -2.74], "Ga16": [-2.74, -0.02, 1.62], "Ga9": [-0.28, -2.88, 1.89], "Ga11": [0.05, 2.71, 2.12], "Ga12": [2.72, 0.05, 2.06], "O125": [2.87, 0.81, -2.16], "O202": [-2.8, -1.0, -2.36], "O208": [1.03, 2.55, -2.5], "Al117": [-2.53, 0.65, -2.9], "As2": [4.05, -1.38, 0.66], "Al214": [1.69, -2.71, -2.47], "O225": [-0.22, -3.25, -2.52], "Al154": [3.99, -0.5, -1.59], "As7": [-3.84, 1.98, 0.54], "Al221": [2.96, 2.63, -2.36], "O150": [-1.94, 3.57, -2.55], "O148": [3.8, -1.91, -2.67], "As1": [0.73, -5.06, 0.59], "O233": [-3.91, 1.73, -2.7], "O158": [2.71, -4.26, -2.24], "Al211": [-2.55, 4.64, -1.18], "Al185": [-5.19, 1.54, -1.42], "Al169": [-3.63, 3.39, -3.2], "Al162": [1.77, 5.66, -1.65], "Al209": [4.47, -3.66, -2.46]}, "top, those over 0.1 Å from the start": {"H246": [0.0, 0.0, 0.0], "O244": [0.64, -0.09, 0.74], "H245": [1.23, -0.83, 0.49], "H243": [0.46, 1.27, -0.89], "As3": [1.73, 1.67, 0.78], "O196": [0.99, -1.12, -2.1], "As6": [-1.82, -1.9, 0.23], "Al184": [0.97, 0.76, -2.38], "O215": [-0.86, 0.51, -2.8], "Ga16": [-2.84, -0.07, 1.6], "Ga12": [2.88, 0.05, 2.24], "O208": [1.05, 2.66, -2.68], "As2": [3.55, -1.67, 0.56], "Al214": [1.69, -2.65, -2.64], "Al154": [3.88, -0.49, -1.57], "Al221": [2.92, 2.69, -2.43], "O148": [3.73, -1.87, -2.74], "O158": [2.62, -4.11, -2.1]}, "end, those over 0.1 Å from the start": {"H246": [-2.24, 1.55, -0.83], "O244": [0.65, 0.84, -0.5], "H245": [0.16, 0.1, -0.07], "H243": [-1.58, 1.2, -0.98], "As3": [1.74, 1.84, 0.68], "O196": [1.07, -1.2, -2.14], "As6": [-1.53, -1.59, 0.27], "Al184": [1.07, 0.64, -2.33], "Al180": [-0.78, -1.54, -2.28], "O215": [-0.74, 0.42, -2.76], "Ga16": [-2.85, 0.01, 1.66], "Ga9": [-0.2, -2.76, 1.86], "Al117": [-2.49, 0.62, -2.8], "As2": [3.5, -1.77, 0.52], "Al214": [1.72, -2.74, -2.64], "O225": [-0.15, -3.3, -2.48], "As7": [-4.0, 1.99, 0.61], "As1": [0.77, -4.94, 0.6], "O158": [2.68, -4.16, -2.09]}}, "other_routes_in_r²SCAN": ["Its top lies 1.00 eV under the given one's, and in it As6–H246 also breaks and O244–H246 doesn't change as named."], "run_times": ["r²SCAN relaxation in our DFT code (242 atoms): 146 s on 16 vCPUs (AMD EPYC).", "r²SCAN single point with a search for lower states in our DFT code, 4 runs (242 to 245 atoms): 100 to 164 s each on 32 vCPUs (AMD EPYC).", "sketches of the reaction's routes from a model of springs: 5 s on 2 vCPUs (AMD EPYC).", "searches for saddles and their ends with a learned potential, and not DFT (245 atoms): 119 s on one shared H100.", "r²SCAN single point in our DFT code, 2 runs (245 atoms): 107 to 128 s each on 16 vCPUs (AMD EPYC, Intel Xeon).", "r²SCAN relaxation of a reaction's end in our DFT code, 4 runs (245 atoms): 151 to 432 s each on 16 vCPUs (AMD EPYC, Intel Xeon, Intel Xeon 6975P-C).", "r²SCAN elastic band in our DFT code, 2 runs (245 atoms): 2,751 to 3,053 s each on 32 vCPUs (AMD EPYC 9755).", "HSE06 relaxation in our DFT code (242 atoms): 32 s on one H200.", "HSE06 single point with a search for lower states in our DFT code (242 atoms): 48 s on one H200.", "HSE06 relaxation of a reaction's end in our DFT code, 2 runs (245 atoms): 434 to 465 s each on 32 vCPUs (AMD EPYC, Intel Xeon).", "HSE06 elastic band in our DFT code (245 atoms): 335 s on one H100.", "HSE06 single point with a search for lower states in our DFT code, 3 runs (245 atoms): 884 to 2,237 s each on 32 vCPUs (AMD EPYC, Intel Xeon).", "HISS single point with a search for lower states in our DFT code, 3 runs (245 atoms): 840 to 1,105 s each on 32 vCPUs (AMD EPYC).", "HISS single point with a search for lower states in our DFT code (242 atoms): 74 s on one H200.", "RPBE single point with a search for lower states in our DFT code, 4 runs (242 to 245 atoms): 105 to 147 s each on 32 vCPUs (AMD EPYC, Intel Xeon).", "r²SCAN+rVV10 single point with a search for lower states in our DFT code, 4 runs (242 to 245 atoms): 94 to 203 s each on 32 vCPUs (AMD EPYC, AMD EPYC 9755).", "r²SCAN displacements of hydrogen in our DFT code, 3 runs (245 atoms): 415 to 1,031 s each on 16 vCPUs (AMD EPYC, Intel Xeon)."]}